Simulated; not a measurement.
{"formula": "Na3Dy3SnSe8", "space_group": "R-3m", "property": "relaxed structure and formation energy", "method": {"name": "r²SCAN+rVV10", "program": "our DFT code"}, "notes": ["A learned potential took the relaxation's first steps, and DFT finished it. No distortion of lower symmetry was looked for, except any that an order of spins or orbitals brings, so the crystal may be unstable against one.", "The values with spin–orbit coupling rest on a further run, with no atom moved. All the others leave it out.", "The hull is built from a list of measured and predicted phases of these elements, in the same method. Most of those were relaxed by a learned potential and then loosely by DFT, which in a few left the potential's cell as it was.", "A label such as Se1 counts that element's sites, in the structure's order.", "Our list of phases has no other structure of this formula, so none was compared.", "Dy is calculated as trivalent, with its 4f electrons held in the core, so their moment and levels are left out. Its PAW file is pslibrary's, regenerated with an added f projector that was set by agreement with VASP.", "Holding 4f in the core leaves false steps in formation energy from one lanthanide to the next. The energy above the hull mostly cancels these steps. A frozen 4f shell overstates the lanthanides' contraction. In our r²SCAN tests against measured cells, insulators' volumes were typically 2% too large with Pr or Nd and 1 to 2% too small with Dy to Tm, against 0.5% too large with Y, La or Lu.", "Its values with spin–orbit coupling are our DFT code's without it, plus the changes that VASP finds in r²SCAN, since our DFT code can't add it with our PAW files that hold 4f electrons in the core."], "caution": "Some of these results are doubtful; see the notes after them.", "values": {"formation_energy_eV_per_atom": -1.651, "energy_above_hull_meV_per_atom": 34, "band_gap_eV": 0.38, "gap_is_direct": true, "least_direct_gap_eV": 0.38, "density_g_per_cm3": 5.51, "volume_Å3_per_atom": 26.28, "magnetic_order_without_4f_moments": "none", "formation_energy_with_spin_orbit_eV_per_atom": -1.645, "dimensions_of_bonding": 3, "is_polar": false, "nearest_neighbours_Å": {"Sn–Se": 2.74, "Dy–Se": 2.84, "Na–Se": 2.97}, "neighbours": {"Na": "6 Se (4 at 2.97 and 2 at 2.99 Å) [NaSe₆ octahedron, angles 82 to 98°]", "Dy": "6 Se (2 at 2.84 and 4 at 2.86 Å) [DySe₆ octahedron, angles 85 to 95°]", "Sn": "6 Se at 2.74 Å [SnSe₆ octahedron]", "Se1": "3 Dy at 2.84 Å and 3 Na at 2.99 Å", "Se2": "1 Sn at 2.74 Å, 2 Dy at 2.86 Å and 2 Na at 2.97 Å"}, "lowest_mixture_of_other_formulas": [{"formula": "NaDySe2", "space_group": "R-3m", "share_of_atoms": 0.8, "formation_energy_eV_per_atom": -1.995, "structure_is_from": "the Materials Project"}, {"formula": "SnSe2", "space_group": "P-3m1", "share_of_atoms": 0.2, "formation_energy_eV_per_atom": -0.443, "structure_is_from": "the Materials Project"}], "energy_above_that_mixture_meV_per_atom": 34}, "structure": {"cell": {"a": 8.115, "c": 20.731}, "sites": [["Na", "9d", 0.5, 0, 0.5], ["Dy", "9e", 0.5, 0, 0], ["Sn", "3a", 0, 0, 0], ["Se", "6c", 0, 0, 0.2561], ["Se", "18h", 0.1599, 0.8401, 0.0759]], "relaxed_in": "r²SCAN+rVV10", "before_relaxation": {"source": "a calculated one from the Alexandria database", "space_group": "R-3m", "cell": {"a": 8.2, "c": 21.3}, "sites": [["Na", "9d", 0.5, 0, 0.5], ["Dy", "9e", 0.5, 0, 0], ["Sn", "3a", 0, 0, 0], ["Se", "6c", 0, 0, 0.2576], ["Se", "18h", 0.1602, 0.8398, 0.0746]]}}, "notes_on_the_results": {"notes": ["With a gap as narrow as this crystal's, r²SCAN+rVV10 can put the wrong valley lowest, as it does in Ge.", "Through its 6 Se, Na shares edges with 4 Na, 4 Dy and 2 Sn, and corners with 6 Dy. Through its 6 Se, Dy shares edges with 4 Na, 4 Dy and 2 Sn, and corners with 6 Na. Through its 6 Se, Sn shares edges with 6 Na and 6 Dy.", "The formation energy is relative to bcc Na, hcp Dy (taken without spin, though weak 5d moments would lower that metal by about 20 meV per atom in r²SCAN with 4f frozen), grey Sn and trigonal Se.", "No moments survive from a start with parallel spins.", "The band gap is direct, at Γ.", "In VASP's r²SCAN, the gap with spin–orbit coupling is 0.26 eV, against 0.41 eV without it. Its band edges weren't searched for again with spin–orbit coupling, so its gap with that may be too wide. Its two gaps alone don't show whether spin–orbit coupling has inverted the bands. That doesn't show what the gap in our DFT code's r²SCAN+rVV10 would be with the coupling.", "In r²SCAN+rVV10, a gap as narrow as this crystal's is often half the real one, or less."], "on_the_method": {"known_error": "On compounds with a large volume per atom in our tests, it missed measured formation enthalpies by 0.06 eV per atom and volumes by 1.7% on average. Its competing phases and elements may have used any of our builds. Put on one zero, their energies agreed within 0.13 meV per atom in nine of ten, but about one magnetic run in fifty ended in another state."}}, "run_times": {"relaxation_and_ground_state": ["The learned potential PET-OMat, first guess at the structure, which DFT may not use (15 atoms): 9 s on 4 vCPUs (AMD EPYC).", "Our DFT code, r²SCAN+rVV10 single point, 5 runs (15 atoms): from 5 s (3×3×3 k-mesh, light settings) to 12 s (128 k-points) on 4 vCPUs (AMD EPYC), summing to 44 s.", "Our DFT code, r²SCAN+rVV10 relaxation (15 atoms, 4×4×4 k-mesh, 5 steps): 12 s on 16 vCPUs (Intel Xeon).", "Our DFT code, r²SCAN+rVV10 single point with band energies (15 atoms, 4×4×4 k-mesh, bands at 60 k-points): 19 s on 16 vCPUs (Intel Xeon).", "Our DFT code, r²SCAN+rVV10 single point with band energies (15 atoms, 4×4×4 k-mesh, bands at 3 k-points): 10 s on 4 vCPUs (AMD EPYC)."]}}